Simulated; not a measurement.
{"formula": "Na2[B(OH)4]Cl", "space_group": "P4/nmm", "property": "dielectric response", "method": {"name": "r²SCAN perturbation theory, at 0 K", "program": "dft"}, "notes": ["Harmonic stretches of bonds to H lie several per cent above the real ones.", "Any group that turns in the real crystal, and would add to the static permittivity, is held here in one orientation.", "The indices and the reflectance, at normal incidence, hold well below the gap and above the vibrations, and the polarisability is by Clausius and Mossotti's relation. A single permittivity is a mean over directions, and the single index and the reflectance follow from the mean electronic permittivity. The principal indices are listed lowest first, and the birefringence is their spread.", "Tensors have x along a and y in the plane of a and b, and a Born tensor is that of the atom at its site's listed position, with a row for each direction of the field.", "The listed frequencies are harmonic, at Γ and transverse, with each degenerate set given once. Stability away from Γ wasn't calculated.", "The remaining notes are on the crystal's structure and ground state.", "The gap in r²SCAN is typically 20 to 30% too narrow, by our tests."], "values": {"static_permittivity": 4.8, "electronic_permittivity": 2.32, "ionic_permittivity": 2.48, "refractive_index": 1.52, "principal_refractive_indices": [1.511, 1.527, 1.527], "birefringence": 0.016, "reflectance_below_the_gap": 0.043, "electronic_polarisability_Å3_per_formula_unit": 9.11, "static_permittivity_tensor": [[4.97, 0, 0], [0, 4.97, 0], [0, 0, 4.46]], "electronic_permittivity_tensor": [[2.33, 0, 0], [0, 2.33, 0], [0, 0, 2.28]], "born_charges_e": [{"site": "Na", "mean": 1.08, "tensor": [[1.06, 0.05, -0.05], [0.05, 1.06, -0.05], [-0.06, -0.06, 1.12]]}, {"site": "H", "mean": 0.44, "tensor": [[0.36, 0, 0], [0, 0.58, 0.18], [0, 0.18, 0.38]]}, {"site": "B", "mean": 2.14, "tensor": [[2.34, 0, 0], [0, 2.34, 0], [0, 0, 1.75]]}, {"site": "O", "mean": -1.25, "tensor": [[-1.05, 0, 0], [0, -1.58, -0.37], [0, -0.31, -1.1]]}, {"site": "Cl", "mean": -1.08, "tensor": [[-1.06, 0, 0], [0, -1.06, 0], [0, 0, -1.12]]}], "infrared_active_frequencies_cm-1": [146, 147, 157, 187, 205, 224, 224, 243, 517, 528, 628, 873, 936, 1199, 1312, 3664, 3693], "permittivity_that_each_adds": [0.04, 0.22, 0.38, 0.63, 0.16, 0.06, 0.18, 0.21, 0.0, 0.01, 0.3, 0.03, 0.21, 0.01, 0.04, 0.01, 0.01], "other_optical_frequencies_cm-1": [119, 125, 127, 141, 145, 152, 161, 184, 195, 217, 218, 331, 372, 410, 434, 439, 497, 506, 558, 670, 688, 741, 746, 796, 860, 948, 1146, 1200, 1204, 1208, 3651, 3664, 3667, 3694], "highest_polar_longitudinal_frequency_cm-1": 3707}, "measured": ["Measured: refractive index 1.503 (at 589 nm, along c).", "Measured: refractive index 1.519 (teepleite, at 589 nm, in the basal plane).", "Measured: refractive index 1.503 (teepleite, at 589 nm, along c)."], "structure": {"origin_choice": 2, "cell": {"a": 7.222, "c": 4.799}, "sites": [["Na", "4d", 0, 0, 0], ["H", "8i", 0.25, 0.0195, 0.4348], ["B", "2b", 0.75, 0.25, 0.5], ["O", "8i", 0.25, 0.5871, 0.3125], ["Cl", "2c", 0.25, 0.25, 0.7627]], "relaxed_in": "r²SCAN", "starting_structure": "a measured one from the Crystallography Open Database"}, "ground_state": {"method": "r²SCAN", "program": "dft", "energy_above_hull_meV_per_atom": 0, "magnetic_order": "none"}, "notes_on_the_results": {"notes": ["Of the 2.48 that the ions add to the mean permittivity, 0.63 comes from the vibration at 187 cm⁻¹ (kinetic energy 70% Na and 24% O), 0.38 from that at 157 cm⁻¹ (74% Cl and 19% Na) and 0.30 from that at 628 cm⁻¹ (92% H). The lowest vibration that adds 0.1 or more is at 147 cm⁻¹ (64% Na and 32% O), and adds 0.22. The polar vibrations' mean frequency, weighted by what each adds and taken over inverse squares, is 208 cm⁻¹.", "The lowest optical vibration's kinetic energy is 48% Cl and 43% O, and the highest one's 94% H.", "The structure's symmetry forbids piezoelectricity."], "on_the_method": {"known_error": "In our tests against measurements, in r²SCAN, electronic permittivities of main-group and closed-shell compounds were typically 4% too high (65 crystals), and static ones under 20 were 4% off (85, mostly measured at room temperature), but no tested crystal was molecular or hydrogen-bonded."}}, "run_times": {"this_property": ["r²SCAN DFPT Γ-point phonons, permittivity and Born charges with their ground state (24 atoms, 48 k-points, further k-points of its own for the field's response): 30 s on 16 vCPUs (Intel Xeon)."]}}